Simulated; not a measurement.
{"formula": "Ca2Cu5Al5", "space_group": "Pmmm", "property": "surface energy and work function", "of": {"face": "(0 1 1)", "terminations": ["2 Cu, with CuAl3 at 0.76 Å beneath it as cut", "Ca2Al2, with 2 Cu at 1.54 Å beneath it as cut"]}, "method": {"name": "r²SCAN on a slab", "program": "dft", "known_error": "In our r²SCAN tests, work functions were 0.2 eV too low on average and up to 0.7 (37 faces of 16 crystals), and five elements' mean surface energies within 21% of measurement; compounds' are untested."}, "notes": ["The surface stress is rough: in our test on one face of a metal, it went from 0.8 to 1.9 N/m with the mesh and the thickness.", "The slab's two sides differ, so its energy and stress are their means, and any pair of numbers is in the order of the terminations.", "The slab is bare and stoichiometric. A learned potential (PET-OMat) chose its cut and starting positions, from which r²SCAN relaxed it, with its middle held. A reconstruction may have been missed, and no other thickness was tried."], "values": {"mean_surface_energy_J_per_m2": 1.21, "work_function_eV": [4.41, 3.45], "mean_tensile_surface_stress_averaged_over_directions_N_per_m": 0.9, "outer_atoms_move_out_from_slab_middle_A": [{"Cu": -0.35}, {"Al": -0.03, "Ca": -0.01}]}, "structure": {"cell": {"a": 4.078, "b": 5.324, "c": 9.104}, "sites": [["Ca", "1a", 0, 0, 0], ["Ca", "1g", 0, 0.5, 0.5], ["Cu", "1d", 0.5, 0, 0.5], ["Cu", "2q", 0, 0, 0.3389], ["Cu", "2r", 0, 0.5, 0.1679], ["Al", "1f", 0.5, 0.5, 0], ["Al", "4v", 0.5, 0.2498, 0.2603]], "relaxed_in": "r²SCAN", "starting_structure": "a guess, made by putting other elements into another crystal's structure, and relaxing or resizing it with learned potentials", "slab": {"atoms": 36, "thickness_A": 13.8, "surface_cell": {"a": 4.08, "b": 10.55, "gamma": 90.0}}}, "ground_state": {"method": "r²SCAN", "program": "dft", "energy_above_hull_meV_per_atom": 6, "magnetic_order": "none"}, "notes_on_the_results": {"notes": ["The cut breaks 18.6 Ca–Cu (3.02 to 3.35 Å), 13.9 Ca–Al (3.27 to 3.40 Å), 11.6 Cu–Al (2.54 to 2.58 Å), 7.0 Al–Al (2.66 to 2.72 Å) and 4.6 Cu–Cu (3.08 Å) bonds per nm², for the two new faces together."]}, "run_times": {"this_property": ["The learned potential PET-OMat, first guess at the structure, which DFT may not use (12 atoms): 7 s on 4 vCPUs (AMD EPYC).", "The learned potential PET-OMat, screening and relaxations of candidate slabs, 3 runs (at most 112 atoms): from 40 s (1 face) to 4.8 min (13 faces) on 16 vCPUs (AMD EPYC), summing to 6.2 min.", "r²SCAN relaxation in a fixed cell, 5 runs (cell with vacuum): from 39 s (24 atoms, 63 k-points, 4 steps) to 1.9 min (48 atoms, 20 k-points, 5 steps) on 16 vCPUs (Intel Xeon), summing to 5.5 min.", "r²SCAN single point, 9 runs: from 13 s (12 atoms, 1,092 k-points) to 2.7 min (36 atoms, 84 k-points, cell with vacuum) on 16 vCPUs (Intel Xeon), summing to 9.7 min.", "Together these used 5.7 vCPU-hours.", "These runs were for 5 cuts of its faces together."]}}